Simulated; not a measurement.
{"formula": "Ca3SiO5", "space_group": "R3m", "property": "surface energy and band edges", "of": {"face": "(1 0 -1 1)", "terminations": ["half a plane of Ca2O, with O at 0.68 Å and 2 O at 0.83 Å beneath it as cut", "half a plane of Ca2O, with O at 0.69 Å and 2 O at 1.05 Å beneath it as cut"]}, "method": {"name": "r²SCAN on a slab", "program": "dft"}, "notes": ["The cut leaves half of one plane on each side, and a face that ends in a whole plane can have very different values.", "The cut breaks 24.4 Ca–O (2.31 to 2.45 Å) bonds per nm², for the two new faces together.", "The slab's two sides differ, so its energy and stress are their means, and any pair of numbers is in the order of the terminations.", "The slab is bare and stoichiometric. A learned potential (PET-OMat) chose its cut and starting positions, from which r²SCAN relaxed it, with its middle held.", "The remaining notes are on the crystal's structure and ground state.", "The gap in r²SCAN is typically 20 to 30% too narrow, by our tests."], "caution": "Some of these results are doubtful; see the notes after them.", "structure": {"cell": {"a": 7.119, "c": 25.142}, "sites": [["Ca", "9b", 0.1504, 0.8496, 0], ["Ca", "9b", 0.1663, 0.8337, 0.7769], ["Ca", "9b", 0.1829, 0.8171, 0.5547], ["Si", "3a", 0, 0, 0.2239], ["Si", "3a", 0, 0, 0.4379], ["Si", "3a", 0, 0, 0.6587], ["O", "3a", 0, 0, 0.059], ["O", "3a", 0, 0, 0.1595], ["O", "3a", 0, 0, 0.3721], ["O", "3a", 0, 0, 0.5928], ["O", "3a", 0, 0, 0.8294], ["O", "3a", 0, 0, 0.945], ["O", "9b", 0.1239, 0.8761, 0.6816], ["O", "9b", 0.125, 0.875, 0.4599], ["O", "9b", 0.208, 0.792, 0.9109]], "relaxed_in": "r²SCAN", "starting_structure": "a calculated one from the Materials Project", "slab": {"atoms": 162, "thickness_A": 18.0, "surface_cell": {"a": 9.33, "b": 13.73, "gamma": 106.5}}}, "values": {"mean_surface_energy_J_per_m2": null, "ionisation_energy_eV": null, "electron_affinity_eV": null}, "ground_state": {"method": "r²SCAN", "program": "dft", "energy_above_hull_meV_per_atom": 52, "magnetic_order": "none"}, "notes_on_the_results": {"notes": ["More than 3.5 Å below the face, neighbouring atoms move 1.3 Å against each other as the slab relaxes, so it may no longer be a piece of this crystal. So its figures are unreliable, and none is given as a value.", "The remaining notes are on the crystal's structure and ground state.", "Another structure of this formula, one from the Materials Project in space group P-1, lies 36 meV per atom below the crystal."], "on_the_method": {"known_error": "None applies, since it gives no value."}}, "run_times": {"this_property": ["The learned potential PET-OMat, first guess at the structure, which DFT may not use (27 atoms): 10 s on 4 vCPUs (AMD EPYC).", "The learned potential PET-OMat, screening and relaxations of candidate slabs, 4 runs (at most 128 atoms): from 4.5 min (1 face) to 13 min (12 faces) on 16 vCPUs, summing to 28 min.", "r²SCAN single point, 18 runs: from 11 s (54 atoms, 18 k-points) to 11 min (162 atoms, 6 k-points, cell with vacuum) on 16 vCPUs, summing to 75 min.", "r²SCAN single point, 3 runs: from 17 s (27 atoms, 36 k-points) to 56 s (27 atoms, 45 k-points) on 4 vCPUs, summing to 1.8 min.", "r²SCAN single point, 4 runs (cell with vacuum): from 10 min (135 atoms, 40 k-points) to 28 min (162 atoms, 40 k-points) on 32 vCPUs (AMD EPYC), summing to 76 min.", "r²SCAN relaxation in a fixed cell, 4 runs (cell with vacuum): from 94 s (54 atoms, 6 k-points, 5 steps) to 1.8 h (162 atoms, 4 k-points, 38 steps) on 16 vCPUs, summing to 2.2 h.", "r²SCAN single point with band energies, 2 runs (bands at 14 k-points, cell with vacuum): 2.4 min (81 atoms, 9 k-points) and 44 min (162 atoms, 6 k-points) on 16 vCPUs (AMD EPYC).", "r²SCAN single point with band energies, 2 runs (27 atoms, bands at 1 k-point): 14 s (16 k-points) and 17 s (25 k-points) on 4 vCPUs (Intel Xeon).", "HSE06 single point, 2 runs: 40 s (27 atoms, 16 k-points) and 32 min (54 atoms, 4 k-points, cell with vacuum) on 16 vCPUs.", "Together these used 124 vCPU-hours.", "These runs were for 6 cuts of its faces together."]}}